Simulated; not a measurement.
{"formula": "In2Sn2S5", "space_group": "C2/m", "property": "lattice thermal conductivity", "of": {"temperature_K": 300}, "method": {"name": "harmonic phonons by finite displacements in r²SCAN+rVV10", "program": "Our DFT code for the forces and phonopy 4.13 for the interpolation, with our own scripts for the force constants and sums", "known_error": "In our tests of r²SCAN, 11 of 136 crystals with a measured structure had an imaginary mode, and in 7 crystals whose lowest mode was at 20i to 73i cm⁻¹, VASP's lay within 9 cm⁻¹ of it."}, "notes": ["Wavevectors q are in the reciprocal axes of the conventional cell.", "The values leave out spin–orbit coupling."], "caution": "Some of these results are doubtful; see the notes after them.", "values": {"conductivity_W_per_m_K": null}, "structure": {"cell": {"a": 13.94, "b": 3.985, "c": 10.263, "beta": 118.98}, "sites": [["In", "4i", 0.2236, 0, 0.6184], ["Sn", "4i", 0.4136, 0, 0.0979], ["S", "2a", 0, 0, 0], ["S", "4i", 0.2239, 0, 0.8496], ["S", "4i", 0.3749, 0, 0.5474]], "relaxed_in": "r²SCAN+rVV10", "starting_structure": "a calculated one from the Alexandria database"}, "ground_state": {"method": "r²SCAN+rVV10", "program": "our DFT code", "energy_above_hull_meV_per_atom": 149, "magnetic_order": "none"}, "notes_on_the_results": {"notes": ["No conductivity was calculated, since the Boltzmann equation needs every phonon to be real.", "There are imaginary modes at 6 of the 6 wavevectors that were calculated. The lowest calculated mode is 47i cm⁻¹ at q = (1, 0, 1/2). It has 80% of its kinetic energy on S and 10% on Sn. S moves furthest. So the crystal would distort at 0 K, unless zero-point motion prevents it. Heat can make such a structure stable, which harmonic phonons can't show.", "The remaining notes are on the crystal's structure and ground state.", "In r²SCAN+rVV10, a gap as narrow as this crystal's is often half the real one, or less."]}, "run_times": {"this_property": ["Our DFT code, r²SCAN+rVV10 single point, 86 runs: from 18 s to 81 s (both of those: 18 atoms, 128 k-points) on 16 vCPUs, summing to 61 min.", "Our DFT code, r²SCAN DFPT permittivity and Born charges with their ground state (9 atoms, 144 k-points, 432-point k-mesh for the density and further k-points of its own for the field's response): 2.3 min on 16 vCPUs (Intel Xeon).", "phonopy, phonon spectrum and thermal properties from given force constants (9 atoms): 3 s on 4 vCPUs (AMD EPYC).", "phonopy, phonon density of states from given force constants (9 atoms): 2 s on 4 vCPUs (AMD EPYC).", "Together these used 17 vCPU-hours."]}}